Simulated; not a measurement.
{"formula": "Hf2FeAl3", "space_group": "R-3m", "property": "orbital make-up of the electronic states", "method": {"name": "r²SCAN, with Löwdin's projections of the states", "program": "our DFT code", "known_error": "In our tests on 61 crystals, our DFT code and VASP agreed within 0.05 eV on a centre and 1 point on a share nine times in ten, but another choice of orbitals often changes a share by 10 to 60% of itself, and typically moves a centre by 0.1 eV, or by 0.3 for an early metal's d and 0.7 for a metal's p."}, "notes": ["Our DFT code projects the states on free atoms' orbitals, made orthogonal by Löwdin's method, and our own script averages over energy, so counts and shares are approximate.", "A shell's centre is the mean energy of the middle 80% of its filled states, over all its element's atoms, and its marks are the means around their 10% and 90% points. Its count includes its share of the bonds, so a formally empty shell has one too.", "Energies are from the Fermi level, and states are counted down to −12 eV, or −17 for Hf 5d and Al 3p. A shell may have gaps between its marks, so its centre is a mean and needn't be a level. Weight in a distant band can pull a mark far out, and the centre too.", "Densities of states are of both spins, and are converged to about 5%, except beside narrow peaks and in dips. Those at the Fermi level are averaged over about 0.1 eV, so beside a steep edge they take in its tail.", "The rest of the states lies in shells that aren't named, such as most elements' outer s, or in no orbital, as between the atoms. Most metals' empty p shells aren't projected on, so their neighbours' counts and shares take in part of that weight.", "These states are calculated without spin–orbit coupling, which would split Hf 5d.", "The remaining notes are on the crystal's structure and ground state.", "r²SCAN puts the magnetic metals Cr, Fe and Co too low in energy beside many of their compounds, so one that has been made can seem unstable, most of all where that element is among its competing phases.", "r²SCAN can give a metal moments that are too large, or that the real one lacks, and can choose the wrong order."], "values": {"filled_shells": {"Hf 5d": {"electrons_per_atom": 3.1, "centre_eV": -1.85, "lower_mark_eV": -5.1, "upper_mark_eV": -0.3}, "Fe 3d": {"electrons_per_atom": 6.7, "centre_eV": -2.43, "lower_mark_eV": -3.9, "upper_mark_eV": -0.6}, "Al 3p": {"electrons_per_atom": 2.4, "centre_eV": -3.44, "lower_mark_eV": -7.3, "upper_mark_eV": -0.9}}, "states_at_the_fermi_level_per_eV_per_atom": 0.65, "mean_states_per_eV_per_atom_in_ranges_from_the_fermi_level": {"−1.5 to 0 eV": 0.76, "−0.3 to 0 eV": 0.73, "0 to 0.3 eV": 0.6, "0 to 1.5 eV": 0.57}, "shares_at_the_fermi_level_percent": {"Hf 5d": 54, "Fe 3d": 22, "Al 3p": 14, "the rest": 9}, "states_at_the_fermi_level_per_eV_per_atom_of_its_element": {"Hf 5d": 1.06, "Fe 3d": 0.86, "Al 3p": 0.19}}, "structure": {"cell": {"a": 5.215, "c": 12.574}, "sites": [["Hf", "6c", 0, 0, 0.373], ["Fe", "3a", 0, 0, 0], ["Al", "9d", 0.5, 0, 0.5]], "relaxed_in": "r²SCAN", "starting_structure": "a calculated one, made by putting other elements into a structure from the Materials Project or the Crystallography Open Database and relaxing it with the learned potential PET-OMat"}, "ground_state": {"method": "r²SCAN", "program": "our DFT code", "energy_above_hull_meV_per_atom": 7, "magnetic_order": "ferromagnetic"}, "notes_on_the_results": {"notes": ["Within 1.5 eV of the Fermi level the density of states, per eV and atom and averaged over about 0.1 eV, is highest (0.94) at −0.65 eV. Within 1.5 eV of the Fermi level it is lowest (0.37) at +1.15 eV.", "The remaining notes are on the crystal's structure and ground state.", "The crystal lies 7 meV per atom above another structure of this formula, one from Alexandria in space group P6_3/mmc."]}, "run_times": {"this_property": ["Our DFT code, r²SCAN single point with density of states (6 atoms, 8×8×8 k-mesh, 16×16×16 k-mesh for the density of states, spin-polarised): 25 s on 16 vCPUs (AMD EPYC)."]}}